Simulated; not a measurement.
{"formula": "Mn2CrSe3S", "space_group": "Cm", "property": "Bader charges", "method": {"name": "r²SCAN, with Bader's analysis of the density", "program": "our DFT code", "known_error": "In our tests on over 100 crystals, our DFT code's and VASP's mean charges of an element differed by 0.01 e in the median, and by about 0.3 e at most, in perchlorates, where our DFT code's match a calculation with all the electrons."}, "notes": ["Sites are numbered by element in the order of the structure's list, and are given only where an element's atoms differ by 0.05 e or more.", "A Bader charge is not an oxidation state: in a salt it's usually smaller, and in an alloy it also counts how the atoms share the space.", "Our own script averages the atoms' charges, and gives any maximum of the density on a bond between two like atoms of a non-metal or metalloid to those atoms.", "Electrons between the atoms, as in an electride, count as an atom's unless the density has a maximum there.", "The remaining notes are on the crystal's structure and ground state.", "Without a U, r²SCAN can turn an insulating sulfide or selenide with moments into a metal, as r²SCAN did GaV₄S₈ in our tests, though most such metals had no gap in HSE06 either.", "r²SCAN can give a metal moments that are too large, or that the real one lacks, and can choose the wrong order."], "caution": "The crystal's structure or ground state is in some doubt; see the notes after the results.", "structure": {"cell": {"a": 13.532, "b": 3.656, "c": 6.338, "beta": 117.81}, "sites": [["Mn", "2a", 0, 0, 0], ["Mn", "2a", 0.2638, 0, 0.2138], ["Cr", "2a", 0.5205, 0, 0.4701], ["Se", "2a", 0.1412, 0, 0.445], ["Se", "2a", 0.6255, 0, 0.9292], ["Se", "2a", 0.8985, 0, 0.5287], ["S", "2a", 0.3958, 0, 0.0519]], "relaxed_in": "r²SCAN", "starting_structure": "a calculated one, made by putting other elements into a structure from the Materials Project or the Crystallography Open Database and relaxing it with the learned potential PET-OMat"}, "values": {"mean_charges_e": {"Mn": 1.21, "Cr": 1.28, "Se": -0.9, "S": -1.01}, "charges_of_unlike_sites_e": {"Se1": -0.86, "Se2": -0.92, "Se3": -0.93}, "mean_basin_volumes_Å3": {"Mn": 11.3, "Cr": 10.4, "Se": 26.9, "S": 24.9}}, "ground_state": {"method": "r²SCAN", "program": "our DFT code", "energy_above_hull_meV_per_atom": 41, "magnetic_order": "antiferromagnetic"}, "notes_on_the_results": {"notes": ["The remaining notes are on the crystal's structure and ground state.", "In its magnetic order, a distortion strains the crystal by up to 1.4% and shifts atoms by up to 0.05 Å, which is averaged out in the structure that is given."]}, "run_times": {"this_property": ["Our DFT code, r²SCAN single point with Bader charges (14 atoms, 384 k-points, spin-polarised): 2.2 min on 16 vCPUs (AMD EPYC)."]}}